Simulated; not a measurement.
{"material": "amorphous Al₂O₃ on SiGe", "family": "amorphous insulators on silicon, germanium and other cubic channels", "design": {"channel": "SiGe", "host": "Al", "guest": "Al", "share": 0.5, "nitrogen": 0}, "what": "one periodic stack of amorphous Al₂O₃ and SiGe(001), with two interfaces", "formula": "Al58Ge44O103Si44", "method": "A stack is periodic, with two abrupt interfaces on SiGe(001), and has no native oxide, interlayer, hydrogen or fixed charge. The insulator has just enough extra anions to take the electrons of the faces' cut bonds. The channel is an unstrained, ordered cell of eight atoms, and not a random alloy. The insulator was melted and quenched between the faces by the learned potential PET-MAD, with every mass set to 25 u, under restraints that keep the channel whole, its back bonds free of anions, the anions apart and the film unpolarised. Then r²SCAN relaxed it for up to about eight steps at one k-point, with the channel's inner planes held, and lined up the two sides by the potentials at their atoms. The insulator's edges are medians over 6 cells of the glass alone, which PET-MAD quenched and r²SCAN relaxed. They are from PBE0 with 1/ε∞ of exact exchange, in one snapshot of PET-MAD's zero-point and 300 K vibrations. The channel's edges are HSE06's at r²SCAN's lattice, with the valence edge raised as spin–orbit coupling raises r²SCAN's. The code is our DFT code, but for the channel's lattice and spin–orbit shift and the glass's ε∞, which are VASP's.", "check_against_measurements": {"summary": "This method failed its check, against internal photoemission from one group on 12 channels and photoemission from seven groups on silicon. Between channels, a change in the insulator's conduction edge over the channel's valence edge was 0.68 eV off (root mean square), where 0.5 was allowed and predicting no change gives 0.70. A change of insulator was 0.69 eV off for electrons, against 0.64, and 0.87 for holes, against 0.92. Without silica, both were about twice as far off as predicting no change. Against internal photoemission, the conduction edges of insulators other than silica lay 0.5 eV too low on silicon, on average, and 0.5 eV too high on germanium. Barriers for holes were 0.7 eV too high on average, and Al₂O₃'s and HfO₂'s on silicon 0.9 to 2.3 eV too high. Nine of the alloy channels weren't compared, SiGe among them. The channel's gap, which the barrier for electrons subtracts, is unchecked, as are the density, the permittivity and the bonds.", "properties": {}}, "caveats": ["The potential feels no long-range field, and it sets where the ions near the interface end up, and so the interface's dipole. Melting eight pairs again in r²SCAN moved their mean barriers by up to 0.7 eV, and the standard errors leave that out.", "A stack has a gap if r²SCAN gives it over 0.3 eV at its one k-point. The others are averaged in, and the mean is unsound if they are the majority.", "By our own rule, a cell is partly crystallised if its cations' strongest Bragg peak is over half a perfect crystal's. Glassy ones have 0.15 to 0.4 of it, and some lie between.", "The hybrid's gaps of these glasses can miss those of real films by about 2 eV either way. Silica's is 9.9 eV against a measured 8.9 (Afanas'ev and Stesmans, 2000)."], "this_stack": {"electron_barrier_ev": 1.832, "hole_barrier_ev": 4.537, "r2scan_gap_at_one_k_point_ev": 1.092}, "mean_of_all_stacks": {"electron_barrier_ev": 2.337, "hole_barrier_ev": 4.032, "percent_with_a_gap": 90.0}, "partly_crystallised": false, "strongest_bragg_peak_of_the_cations": 0.178, "mean_atom_of_the_channel_faces": {"bonds_to_insulator_anions": 2.0, "bonds_to_insulator_cations": 0.062, "bonds_along_the_face": 0.0, "share_with_under_four_bonds": 0.0}, "largest_force_left_ev_angstrom": 0.126, "quench_ps": 14.1, "structure_from_learned_potential": {"lattice_angstrom": [[11.106, 0.0, 0.0], [0.0, 11.106, 0.0], [0.0, 0.0, 32.34]], "sites_fractional": [["Si", 0.9758, 0.9704, 0.4326], ["Ge", 0.2599, 0.2554, 0.4193], ["Si", 0.0472, 0.5153, 0.4281], ["Ge", 0.2339, 0.7424, 0.427], ["Si", 0.5471, 0.0327, 0.437], ["Ge", 0.7393, 0.2586, 0.4235], ["Si", 0.4839, 0.4673, 0.4288], ["Ge", 0.7761, 0.748, 0.433], ["Si", 0.1288, 0.3821, 0.3798], ["Ge", 0.3917, 0.1069, 0.388], ["Si", 0.1114, 0.8734, 0.3857], ["Ge", 0.3854, 0.6252, 0.3896], ["Si", 0.6137, 0.3775, 0.3805], ["Ge", 0.8846, 0.1226, 0.3887], ["Si", 0.6308, 0.8755, 0.3931], ["Ge", 0.8923, 0.6176, 0.3878], ["Si", 0.0026, 0.2486, 0.3434], ["Ge", 0.2453, 0.9973, 0.345], ["Si", 0.0009, 0.7471, 0.3423], ["Ge", 0.2583, 0.5092, 0.3419], ["Si", 0.498, 0.2435, 0.3419], ["Ge", 0.7476, 0.0018, 0.3456], ["Si", 0.5079, 0.7537, 0.347], ["Ge", 0.7501, 0.5047, 0.3439], ["Si", 0.1223, 0.125, 0.3005], ["Ge", 0.3778, 0.375, 0.3005], ["Si", 0.1223, 0.625, 0.3005], ["Ge", 0.3778, 0.875, 0.3005], ["Si", 0.6223, 0.125, 0.3005], ["Ge", 0.8778, 0.375, 0.3005], ["Si", 0.6223, 0.625, 0.3005], ["Ge", 0.8778, 0.875, 0.3005], ["Si", 0.0027, 0.0, 0.2576], ["Ge", 0.2472, 0.25, 0.2576], ["Si", 0.0027, 0.5, 0.2576], ["Ge", 0.2472, 0.75, 0.2576], ["Si", 0.5027, 0.0, 0.2576], ["Ge", 0.7472, 0.25, 0.2576], ["Si", 0.5027, 0.5, 0.2576], ["Ge", 0.7472, 0.75, 0.2576], ["Si", 0.1223, 0.375, 0.2146], ["Ge", 0.3778, 0.125, 0.2146], ["Si", 0.1223, 0.875, 0.2146], ["Ge", 0.3778, 0.625, 0.2146], ["Si", 0.6223, 0.375, 0.2146], ["Ge", 0.8778, 0.125, 0.2146], ["Si", 0.6223, 0.875, 0.2146], ["Ge", 0.8778, 0.625, 0.2146], ["Si", 0.0027, 0.25, 0.1717], ["Ge", 0.2472, 0.0, 0.1717], ["Si", 0.0027, 0.75, 0.1717], ["Ge", 0.2472, 0.5, 0.1717], ["Si", 0.5027, 0.25, 0.1717], ["Ge", 0.7472, 0.0, 0.1717], ["Si", 0.5027, 0.75, 0.1717], ["Ge", 0.7472, 0.5, 0.1717], ["Si", 0.1223, 0.125, 0.1288], ["Ge", 0.3778, 0.375, 0.1288], ["Si", 0.1223, 0.625, 0.1288], ["Ge", 0.3778, 0.875, 0.1288], ["Si", 0.6223, 0.125, 0.1288], ["Ge", 0.8778, 0.375, 0.1288], ["Si", 0.6223, 0.625, 0.1288], ["Ge", 0.8778, 0.875, 0.1288], ["Si", 0.0074, 0.9974, 0.088], ["Ge", 0.2421, 0.2542, 0.0846], ["Si", 0.0018, 0.5017, 0.0847], ["Ge", 0.2521, 0.7485, 0.0847], ["Si", 0.5064, 0.9983, 0.0837], ["Ge", 0.7476, 0.2481, 0.084], ["Si", 0.5054, 0.502, 0.0866], ["Ge", 0.744, 0.7485, 0.0849], ["Si", 0.1153, 0.3808, 0.0385], ["Ge", 0.376, 0.1251, 0.0445], ["Si", 0.123, 0.8747, 0.0444], ["Ge", 0.3927, 0.6312, 0.0418], ["Si", 0.6217, 0.3805, 0.0427], ["Ge", 0.8945, 0.1254, 0.045], ["Si", 0.6279, 0.8734, 0.038], ["Ge", 0.8712, 0.6197, 0.0428], ["Si", 0.0166, 0.2315, 0.9962], ["Ge", 0.2295, 0.0214, 0.0013], ["Si", 0.9939, 0.7517, 0.0049], ["Ge", 0.2704, 0.4969, 0.9993], ["Si", 0.4703, 0.2785, 0.0064], ["Ge", 0.7959, 0.9754, 0.0017], ["Si", 0.536, 0.7255, 0.9944], ["Ge", 0.741, 0.5046, 0.9937], ["O", 0.2847, 0.2157, 0.8189], ["Al", 0.8824, 0.3014, 0.8252], ["O", 0.86, 0.8058, 0.7295], ["O", 0.4654, 0.6059, 0.7983], ["O", 0.2621, 0.9672, 0.7915], ["Al", 0.0381, 0.881, 0.5729], ["O", 0.7456, 0.6485, 0.5705], ["Al", 0.9074, 0.5837, 0.5638], ["Al", 0.2783, 0.5585, 0.6491], ["Al", 0.2298, 0.5749, 0.5486], ["O", 0.9185, 0.8606, 0.9777], ["O", 0.6195, 0.0203, 0.752], ["Al", 0.1194, 0.4457, 0.6033], ["O", 0.2683, 0.5055, 0.5973], ["O", 0.5313, 0.0075, 0.9259], ["O", 0.035, 0.3132, 0.603], ["Al", 0.1199, 0.4175, 0.8621], ["O", 0.5936, 0.8111, 0.8778], ["Al", 0.9095, 0.3681, 0.4968], ["Al", 0.5386, 0.3301, 0.9183], ["Al", 0.8909, 0.3339, 0.6297], ["Al", 0.6402, 0.622, 0.6669], ["O", 0.476, 0.8436, 0.8105], ["Al", 0.7944, 0.7649, 0.6027], ["O", 0.1295, 0.1428, 0.9866], ["O", 0.3652, 0.3684, 0.9898], ["O", 0.8516, 0.4966, 0.5213], ["O", 0.4221, 0.2682, 0.8919], ["Al", 0.5246, 0.4049, 0.6561], ["O", 0.8781, 0.6192, 0.7892], ["Al", 0.4045, 0.2265, 0.7826], ["Al", 0.8516, 0.0405, 0.6257], ["O", 0.9123, 0.2411, 0.8781], ["O", 0.1269, 0.496, 0.6558], ["Al", 0.5629, 0.6094, 0.7571], ["O", 0.5542, 0.4896, 0.4709], ["O", 0.8795, 0.8716, 0.4502], ["O", 0.0243, 0.0706, 0.8315], ["O", 0.4663, 0.2535, 0.6814], ["O", 0.7866, 0.6925, 0.6544], ["O", 0.6659, 0.2354, 0.7314], ["Al", 0.2047, 0.9416, 0.9073], ["Al", 0.9017, 0.0266, 0.8], ["O", 0.1146, 0.8015, 0.9133], ["Al", 0.5322, 0.7056, 0.8397], ["O", 0.3362, 0.9831, 0.5417], ["Al", 0.3225, 0.5892, 0.8253], ["Al", 0.0932, 0.1308, 0.7151], ["Al", 0.5479, 0.1359, 0.7104], ["O", 0.1674, 0.2689, 0.6913], ["O", 0.4359, 0.2461, 0.5208], ["O", 0.2793, 0.9646, 0.9543], ["Al", 0.458, 0.0776, 0.5279], ["O", 0.2191, 0.2314, 0.4756], ["O", 0.5767, 0.5414, 0.6244], ["O", 0.52, 0.6278, 0.706], ["O", 0.267, 0.4603, 0.516], ["O", 0.8348, 0.4636, 0.604], ["O", 0.5318, 0.3099, 0.6112], ["O", 0.5431, 0.2167, 0.8043], ["Al", 0.1158, 0.9392, 0.6613], ["Al", 0.9896, 0.1785, 0.5742], ["Al", 0.759, 0.5277, 0.8129], ["O", 0.6948, 0.6671, 0.8332], ["O", 0.0881, 0.5407, 0.891], ["O", 0.7612, 0.0517, 0.9567], ["Al", 0.9108, 0.9455, 0.7056], ["Al", 0.4249, 0.5949, 0.9236], ["O", 0.3713, 0.4478, 0.6719], ["Al", 0.1788, 0.3433, 0.7835], ["O", 0.5223, 0.4791, 0.9301], ["O", 0.1596, 0.9288, 0.6099], ["O", 0.4155, 0.6311, 0.8708], ["Al", 0.3226, 0.3155, 0.6996], ["O", 0.1403, 0.1369, 0.5543], ["O", 0.0434, 0.0158, 0.9155], ["O", 0.5026, 0.0063, 0.483], ["O", 0.0457, 0.0544, 0.4648], ["O", 0.0594, 0.657, 0.9749], ["Al", 0.5512, 0.2886, 0.5573], ["O", 0.8573, 0.3834, 0.7662], ["Al", 0.2929, 0.2115, 0.8749], ["Al", 0.4821, 0.1558, 0.6235], ["O", 0.2401, 0.454, 0.8252], ["Al", 0.1321, 0.644, 0.9268], ["O", 0.064, 0.544, 0.5646], ["O", 0.6802, 0.2493, 0.9099], ["O", 0.9537, 0.0156, 0.5845], ["O", 0.1508, 0.2764, 0.8877], ["O", 0.6619, 0.4504, 0.686], ["O", 0.6444, 0.7534, 0.7601], ["O", 0.1002, 0.4398, 0.7468], ["Al", 0.9124, 0.7064, 0.6897], ["O", 0.7904, 0.4147, 0.8465], ["O", 0.7412, 0.9139, 0.6073], ["O", 0.1995, 0.9982, 0.704], ["O", 0.0375, 0.3567, 0.8188], ["O", 0.0159, 0.4176, 0.4627], ["O", 0.4244, 0.8675, 0.7269], ["O", 0.4695, 0.7448, 0.9479], ["Al", 0.1748, 0.0908, 0.8118], ["Al", 0.7461, 0.8063, 0.8608], ["Al", 0.549, 0.8819, 0.764], ["O", 0.8561, 0.8236, 0.8949], ["Al", 0.244, 0.043, 0.582], ["O", 0.4063, 0.1129, 0.741], ["O", 0.5588, 0.0566, 0.6606], ["O", 0.5392, 0.2279, 0.9658], ["Al", 0.9587, 0.5074, 0.7596], ["O", 0.5726, 0.794, 0.6595], ["O", 0.5521, 0.1247, 0.5701], ["Al", 0.3201, 0.851, 0.826], ["O", 0.844, 0.1934, 0.6092], ["O", 0.2792, 0.7172, 0.5462], ["Al", 0.0417, 0.1466, 0.8838], ["O", 0.3391, 0.8745, 0.8806], ["O", 0.6359, 0.4195, 0.5441], ["O", 0.7859, 0.9914, 0.6753], ["O", 0.9657, 0.237, 0.5212], ["O", 0.2459, 0.7199, 0.8152], ["Al", 0.4777, 0.8745, 0.9098], ["O", 0.6382, 0.1458, 0.4428], ["O", 0.7694, 0.3529, 0.4694], ["O", 0.3338, 0.1197, 0.6161], ["O", 0.3087, 0.7039, 0.6645], ["O", 0.219, 0.0673, 0.87], ["O", 0.812, 0.8845, 0.8123], ["Al", 0.9712, 0.8775, 0.923], ["O", 0.0056, 0.0585, 0.6713], ["O", 0.9203, 0.3398, 0.682], ["O", 0.0043, 0.8306, 0.6733], ["O", 0.1332, 0.6223, 0.4454], ["Al", 0.6658, 0.1566, 0.7804], ["O", 0.9601, 0.0257, 0.7488], ["Al", 0.801, 0.7591, 0.7768], ["O", 0.9486, 0.5692, 0.7096], ["Al", 0.098, 0.1535, 0.5012], ["Al", 0.6305, 0.1166, 0.9378], ["O", 0.2762, 0.5764, 0.9469], ["O", 0.6657, 0.4965, 0.7675], ["O", 0.8078, 0.1575, 0.8044], ["Al", 0.3288, 0.3382, 0.4959], ["O", 0.3295, 0.3408, 0.7538], ["O", 0.7847, 0.4496, 0.9459], ["Al", 0.4377, 0.7555, 0.6867], ["Al", 0.3161, 0.9818, 0.7397], ["Al", 0.0609, 0.4039, 0.6944], ["O", 0.9373, 0.2677, 0.9574], ["O", 0.294, 0.8276, 0.4666], ["Al", 0.7309, 0.3838, 0.7308], ["Al", 0.8276, 0.3155, 0.9189], ["O", 0.3751, 0.3662, 0.4425], ["O", 0.111, 0.8932, 0.5274], ["O", 0.6483, 0.6379, 0.9852], ["Al", 0.2583, 0.847, 0.5187], ["O", 0.1366, 0.1804, 0.7654], ["Al", 0.6512, 0.9289, 0.6529], ["Al", 0.6866, 0.5081, 0.5864], ["O", 0.7333, 0.6501, 0.4726], ["O", 0.9423, 0.7524, 0.5824], ["Al", 0.7014, 0.5007, 0.4927]]}, "structure_after_r2scan": {"lattice_angstrom": [[11.106, 0.0, 0.0], [0.0, 11.106, 0.0], [0.0, 0.0, 32.34]], "sites_fractional": [["Si", 0.9744, 0.9719, 0.4318], ["Ge", 0.2591, 0.257, 0.4191], ["Si", 0.0447, 0.514, 0.4276], ["Ge", 0.2303, 0.7413, 0.4268], ["Si", 0.5435, 0.0323, 0.4367], ["Ge", 0.7352, 0.2571, 0.4233], ["Si", 0.4822, 0.4681, 0.4285], ["Ge", 0.7748, 0.7503, 0.4324], ["Si", 0.1277, 0.3808, 0.38], ["Ge", 0.389, 0.1082, 0.3886], ["Si", 0.1104, 0.8722, 0.3858], ["Ge", 0.3833, 0.6265, 0.3902], ["Si", 0.6122, 0.3765, 0.3807], ["Ge", 0.8822, 0.1248, 0.3889], ["Si", 0.629, 0.875, 0.3937], ["Ge", 0.8898, 0.6185, 0.388], ["Si", 0.0014, 0.2482, 0.3431], ["Ge", 0.2443, 0.9962, 0.3448], ["Si", 1.0, 0.7463, 0.3421], ["Ge", 0.2581, 0.508, 0.342], ["Si", 0.4967, 0.2431, 0.3418], ["Ge", 0.7464, 0.001, 0.3456], ["Si", 0.5067, 0.7534, 0.3466], ["Ge", 0.7496, 0.5038, 0.3436], ["Si", 0.1223, 0.125, 0.3005], ["Ge", 0.3778, 0.375, 0.3005], ["Si", 0.1223, 0.625, 0.3005], ["Ge", 0.3778, 0.875, 0.3005], ["Si", 0.6223, 0.125, 0.3005], ["Ge", 0.8778, 0.375, 0.3005], ["Si", 0.6223, 0.625, 0.3005], ["Ge", 0.8778, 0.875, 0.3005], ["Si", 0.0027, 0.0, 0.2576], ["Ge", 0.2472, 0.25, 0.2576], ["Si", 0.0027, 0.5, 0.2576], ["Ge", 0.2472, 0.75, 0.2576], ["Si", 0.5027, 0.0, 0.2576], ["Ge", 0.7472, 0.25, 0.2576], ["Si", 0.5027, 0.5, 0.2576], ["Ge", 0.7472, 0.75, 0.2576], ["Si", 0.1223, 0.375, 0.2146], ["Ge", 0.3778, 0.125, 0.2146], ["Si", 0.1223, 0.875, 0.2146], ["Ge", 0.3778, 0.625, 0.2146], ["Si", 0.6223, 0.375, 0.2146], ["Ge", 0.8778, 0.125, 0.2146], ["Si", 0.6223, 0.875, 0.2146], ["Ge", 0.8778, 0.625, 0.2146], ["Si", 0.0027, 0.25, 0.1717], ["Ge", 0.2472, 0.0, 0.1717], ["Si", 0.0027, 0.75, 0.1717], ["Ge", 0.2472, 0.5, 0.1717], ["Si", 0.5027, 0.25, 0.1717], ["Ge", 0.7472, 0.0, 0.1717], ["Si", 0.5027, 0.75, 0.1717], ["Ge", 0.7472, 0.5, 0.1717], ["Si", 0.1223, 0.125, 0.1288], ["Ge", 0.3778, 0.375, 0.1288], ["Si", 0.1223, 0.625, 0.1288], ["Ge", 0.3778, 0.875, 0.1288], ["Si", 0.6223, 0.125, 0.1288], ["Ge", 0.8778, 0.375, 0.1288], ["Si", 0.6223, 0.625, 0.1288], ["Ge", 0.8778, 0.875, 0.1288], ["Si", 0.005, 0.9989, 0.0882], ["Ge", 0.2406, 0.2553, 0.0849], ["Si", 0.9996, 0.5029, 0.0849], ["Ge", 0.2502, 0.7506, 0.085], ["Si", 0.5039, 0.9999, 0.0841], ["Ge", 0.7461, 0.2489, 0.0846], ["Si", 0.5033, 0.5035, 0.0866], ["Ge", 0.7419, 0.7489, 0.0853], ["Si", 0.1121, 0.3808, 0.0387], ["Ge", 0.3732, 0.1253, 0.0443], ["Si", 0.1203, 0.8757, 0.0444], ["Ge", 0.3885, 0.6325, 0.0418], ["Si", 0.619, 0.3796, 0.0432], ["Ge", 0.8902, 0.1258, 0.0451], ["Si", 0.6239, 0.8734, 0.0382], ["Ge", 0.8676, 0.6202, 0.043], ["Si", 0.0139, 0.2315, 0.997], ["Ge", 0.225, 0.0221, 0.0018], ["Si", 0.989, 0.754, 0.0058], ["Ge", 0.2667, 0.4962, 0.0006], ["Si", 0.4664, 0.2802, 0.007], ["Ge", 0.79, 0.9768, 0.0022], ["Si", 0.5321, 0.7252, 0.9951], ["Ge", 0.7351, 0.5048, 0.9948], ["O", 0.2728, 0.218, 0.8191], ["Al", 0.8711, 0.3024, 0.8263], ["O", 0.8506, 0.8052, 0.7306], ["O", 0.4532, 0.6088, 0.7988], ["O", 0.2503, 0.9688, 0.7919], ["Al", 0.0316, 0.8809, 0.5739], ["O", 0.7398, 0.6489, 0.5712], ["Al", 0.9004, 0.5832, 0.5643], ["Al", 0.2705, 0.5607, 0.6494], ["Al", 0.2243, 0.5754, 0.5489], ["O", 0.9121, 0.8617, 0.9783], ["O", 0.6085, 0.0221, 0.7531], ["Al", 0.1131, 0.4463, 0.6035], ["O", 0.2616, 0.5066, 0.5978], ["O", 0.5239, 0.0082, 0.9268], ["O", 0.0288, 0.3137, 0.6026], ["Al", 0.1092, 0.4189, 0.8626], ["O", 0.5825, 0.814, 0.8781], ["Al", 0.9052, 0.3683, 0.4968], ["Al", 0.5308, 0.3297, 0.9185], ["Al", 0.8845, 0.3339, 0.6296], ["Al", 0.6309, 0.6236, 0.6675], ["O", 0.4647, 0.8456, 0.8105], ["Al", 0.7877, 0.7657, 0.6034], ["O", 0.1271, 0.1444, 0.9863], ["O", 0.3609, 0.3685, 0.9898], ["O", 0.8462, 0.4959, 0.5218], ["O", 0.4132, 0.2674, 0.8922], ["Al", 0.5156, 0.4061, 0.6566], ["O", 0.8659, 0.619, 0.7894], ["Al", 0.3938, 0.2295, 0.7835], ["Al", 0.8465, 0.0418, 0.6272], ["O", 0.9026, 0.242, 0.8789], ["O", 0.1193, 0.4978, 0.656], ["Al", 0.551, 0.6115, 0.7577], ["O", 0.552, 0.4918, 0.4706], ["O", 0.8767, 0.8749, 0.4495], ["O", 0.0138, 0.0728, 0.8321], ["O", 0.4572, 0.255, 0.6822], ["O", 0.7774, 0.6935, 0.6553], ["O", 0.6536, 0.2369, 0.7327], ["Al", 0.1954, 0.9428, 0.9079], ["Al", 0.8909, 0.0279, 0.801], ["O", 0.1067, 0.8024, 0.9135], ["Al", 0.5207, 0.7087, 0.8402], ["O", 0.3304, 0.9826, 0.5423], ["Al", 0.3112, 0.5913, 0.8262], ["Al", 0.0834, 0.1345, 0.7153], ["Al", 0.5373, 0.137, 0.7112], ["O", 0.1592, 0.2711, 0.6916], ["O", 0.4302, 0.2462, 0.5212], ["O", 0.2727, 0.9657, 0.9542], ["Al", 0.4521, 0.0773, 0.528], ["O", 0.2156, 0.2321, 0.4753], ["O", 0.5695, 0.5422, 0.6249], ["O", 0.5105, 0.6308, 0.7064], ["O", 0.2622, 0.46, 0.517], ["O", 0.8277, 0.464, 0.6044], ["O", 0.5232, 0.3102, 0.612], ["O", 0.5318, 0.2183, 0.8053], ["Al", 0.1064, 0.9402, 0.6622], ["Al", 0.9834, 0.1778, 0.574], ["Al", 0.7468, 0.5299, 0.8137], ["O", 0.6839, 0.6704, 0.8336], ["O", 0.0814, 0.542, 0.8919], ["O", 0.755, 0.0538, 0.9571], ["Al", 0.901, 0.9456, 0.707], ["Al", 0.4175, 0.5956, 0.9244], ["O", 0.3626, 0.4495, 0.6725], ["Al", 0.1679, 0.3445, 0.784], ["O", 0.5146, 0.479, 0.9297], ["O", 0.1527, 0.9289, 0.6111], ["O", 0.4053, 0.6329, 0.8715], ["Al", 0.3137, 0.3168, 0.7001], ["O", 0.1345, 0.1357, 0.5545], ["O", 0.0342, 0.0162, 0.9159], ["O", 0.497, 0.0074, 0.4829], ["O", 0.044, 0.0533, 0.4651], ["O", 0.0525, 0.6594, 0.9752], ["Al", 0.544, 0.2886, 0.5581], ["O", 0.8453, 0.383, 0.7661], ["Al", 0.2831, 0.2124, 0.8753], ["Al", 0.4741, 0.1564, 0.6242], ["O", 0.2292, 0.4556, 0.8256], ["Al", 0.1259, 0.6452, 0.9277], ["O", 0.0577, 0.5449, 0.565], ["O", 0.673, 0.2487, 0.9101], ["O", 0.9482, 0.016, 0.5858], ["O", 0.1411, 0.2776, 0.888], ["O", 0.6508, 0.4514, 0.6872], ["O", 0.6337, 0.7549, 0.7605], ["O", 0.0886, 0.4403, 0.7476], ["Al", 0.9037, 0.7071, 0.6906], ["O", 0.779, 0.4159, 0.8465], ["O", 0.7362, 0.9149, 0.6083], ["O", 0.1891, 0.0008, 0.7048], ["O", 0.0258, 0.3579, 0.8196], ["O", 0.0116, 0.4181, 0.4628], ["O", 0.4146, 0.8703, 0.7272], ["O", 0.4633, 0.7453, 0.9487], ["Al", 0.1634, 0.0929, 0.812], ["Al", 0.7352, 0.808, 0.8618], ["Al", 0.539, 0.8835, 0.7644], ["O", 0.846, 0.8245, 0.8958], ["Al", 0.2376, 0.0419, 0.5825], ["O", 0.3954, 0.1154, 0.7418], ["O", 0.5511, 0.0584, 0.6614], ["O", 0.533, 0.229, 0.9659], ["Al", 0.9462, 0.5067, 0.7598], ["O", 0.5638, 0.7964, 0.6596], ["O", 0.5443, 0.125, 0.5708], ["Al", 0.3095, 0.854, 0.8265], ["O", 0.8376, 0.1935, 0.6095], ["O", 0.2748, 0.7174, 0.5467], ["Al", 0.0321, 0.148, 0.8849], ["O", 0.3302, 0.8761, 0.881], ["O", 0.6292, 0.4181, 0.545], ["O", 0.7774, 0.9927, 0.6764], ["O", 0.9608, 0.2361, 0.5211], ["O", 0.2359, 0.7226, 0.816], ["Al", 0.4675, 0.8761, 0.911], ["O", 0.6383, 0.1423, 0.4434], ["O", 0.7661, 0.3535, 0.469], ["O", 0.3263, 0.1188, 0.6168], ["O", 0.3005, 0.706, 0.6645], ["O", 0.2092, 0.0682, 0.8703], ["O", 0.801, 0.8861, 0.8133], ["Al", 0.9626, 0.8775, 0.9235], ["O", 0.9958, 0.0592, 0.672], ["O", 0.9162, 0.3378, 0.6815], ["O", 0.9955, 0.8318, 0.6747], ["O", 0.1305, 0.6208, 0.4453], ["Al", 0.6546, 0.1577, 0.7816], ["O", 0.949, 0.0263, 0.75], ["Al", 0.7899, 0.76, 0.7778], ["O", 0.9399, 0.5688, 0.7098], ["Al", 0.0942, 0.1538, 0.5011], ["Al", 0.6231, 0.1173, 0.9383], ["O", 0.2696, 0.5771, 0.9478], ["O", 0.6529, 0.4982, 0.7686], ["O", 0.7966, 0.1584, 0.8056], ["Al", 0.3243, 0.3393, 0.4959], ["O", 0.3189, 0.3426, 0.7542], ["O", 0.7797, 0.4474, 0.9472], ["Al", 0.429, 0.7588, 0.6868], ["Al", 0.3058, 0.9841, 0.7402], ["Al", 0.0523, 0.4073, 0.6948], ["O", 0.9342, 0.2649, 0.9578], ["O", 0.2869, 0.8279, 0.467], ["Al", 0.716, 0.3856, 0.7326], ["Al", 0.8208, 0.3122, 0.9211], ["O", 0.3721, 0.3692, 0.4428], ["O", 0.1052, 0.8912, 0.5287], ["O", 0.6428, 0.6371, 0.9847], ["Al", 0.2522, 0.8468, 0.519], ["O", 0.1249, 0.183, 0.7658], ["Al", 0.6437, 0.9307, 0.6533], ["Al", 0.6792, 0.5087, 0.5868], ["O", 0.7337, 0.651, 0.4723], ["O", 0.9366, 0.7524, 0.5842], ["Al", 0.6994, 0.5023, 0.4917]]}, "definitions": "The barrier for holes is the channel's valence edge less the insulator's, and that for electrons is the insulator's conduction edge less the channel's. By our own rule, the glass's valence edge passes over one filled level for every 20 anions, which in oxides usually puts it 0.2 to 0.7 eV under the highest, and with nitrogen can put it further. Its conduction edge passes over up to as many empty levels that are spread over fewer than ten atoms.", "run_times": ["r²SCAN and HSE06 on the channel's crystal in our DFT code (8 atoms): 40 s on 16 vCPUs (AMD EPYC).", "melt, quench and vibrations of the glass with PET-MAD, 6 runs (125 atoms): 1,840 to 2,189 s each on 4 vCPUs (Intel Xeon).", "r²SCAN relaxation of the glass in our DFT code, 6 runs (125 atoms): 111 to 282 s each on 16 vCPUs (AMD EPYC, Intel Xeon).", "levels of the glass in our DFT code, once with HSE06 and twice with dielectric-dependent PBE0, 6 runs (125 atoms): 141 to 354 s each on 16 vCPUs (AMD EPYC, Intel Xeon).", "melt and quench of the insulator on the channel with PET-MAD, 10 runs (249 atoms): 605 to 2,844 s each on 16 vCPUs (AMD EPYC, Intel Xeon).", "r²SCAN relaxation of the stack in our DFT code, 10 runs (249 atoms): 119 to 431 s each on 16 vCPUs (AMD EPYC, Intel Xeon)."]}